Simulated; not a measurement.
{"material": "amorphous SiO₂/largely crystalline HfO₂ with an oxide layer of 75% Zr and 25% Ca", "family": "dipole layers between amorphous silica and largely crystalline hafnia", "design": {"dopant": "Zr", "codopant": "Ca", "share": 25}, "added_cations_1e14_per_cm2": {"Ca": 1.81, "Zr": 5.44}, "method": "Learned potentials made this structure. NEP89 quenched the two films, and PET-MAD relaxed them, and then, with every mass set to 25 u, melted the middle of the stack at 5000 K, held it at 3200 K for 4.5 ps, cooled it to 1400 K in 9 ps and then to 100 K, and relaxed it. r²SCAN at 500 eV (PAW, Γ point, dipole correction) then relaxed it for up to 12 steps, towards 0.12 eV/Å. Atoms tagged 0 stayed where the potentials put them, and those tagged 2 moved as one body. The undoped stacks' and crystalline oxides' values were calculated beforehand in the DFT code, with the same PAW files. A threshold shift is the vacuum step of a blank, which is the same stack with a layer of HfO₂, less this stack's.", "check_against_measurements": "This method missed its check: for six elements, differences between mean shifts were 0.32 V off, where 0.25 was allowed and predicting no change gives 0.44. That supports a large change's direction, and not its size. The other quantities are unchecked. No measured shift was compared for Ca. No measured shift was compared for Zr.", "limits": "There is no silicon channel, gate metal or fixed charge, and the layer was put at the interface by hand. The potentials have no explicit long-range electrostatics. PET-MAD's energies favour large dipoles more than r²SCAN's do, so it probably exaggerates differences between layers. The slab's free faces can set its gap. The melt's height is fixed by an assumed volume for each oxide, which the added thickness mostly repeats.", "note": "This is one small glass. Its step scatters from glass to glass by 0.6 to 1.2 V, depending on the layer, so only the mean of many is a prediction. A state's shares are as the DFT code divides it among the atoms, and another division would give other shares.", "zero_of_the_shifts": "The blank only adds HfO₂ to HfO₂, which should shift nothing, yet its vacuum step lies 0.26 ± 0.05 V from that of the stack with no layer, for an unknown cause. So the zero of these shifts is unsure by about that much, and those from the blank were mostly more negative than the measured ones.", "threshold_shift_of_all_cells_V": {"mean": -0.308, "standard_error": 0.065, "cells": 126, "mean_from_the_stack_with_no_layer": -0.053}, "r2SCAN": {"vacuum_step_hafnia_less_silica_eV": -0.779, "slab_gap_eV": 3.897, "highest_filled_state_shares": {"O": 0.95, "Si": 0.0, "Hf": 0.05, "Zr": 0.0, "Ca": 0.0}, "lowest_empty_state_shares": {"O": 0.41, "Si": 0.01, "Hf": 0.16, "Zr": 0.42, "Ca": 0.01}, "threshold_shift_V": -1.082, "largest_force_left_eV_per_angstrom": 0.054, "dopants": {"Ca": {"effective_coordination_number": 4.84, "oxygen_bond_angstrom": 2.391, "share_of_its_oxygens_on_Si": 0.4, "share_of_its_oxygens_on_Hf": 0.8}, "Zr": {"effective_coordination_number": 5.25, "oxygen_bond_angstrom": 2.09, "share_of_its_oxygens_on_Si": 0.17, "share_of_its_oxygens_on_Hf": 0.83}}, "Si_O_Si_bridges": 44, "oxygens_on_one_Si": 8, "O_O_bonds": 0}, "structure_from_the_learned_potentials": {"cell_angstrom": [10.5, 10.5, 29.0], "elements": "O O O O Si O Si O O O O O Si O O Si Si Si O Si Si O O O Si O Si O O Si O O O Si O O O O O Si Si O O Si O O O O O Si Si O O O O O O Si Si O Si O O O Si Si O O Si O O Si O Hf Hf O O O O O O O O O O O O Hf O O Hf Hf O O O Hf Hf O O Hf O Hf Hf O Hf Hf Hf Hf O O Hf O Hf O O O O O O O O O O Hf O O O O Hf Hf Hf Hf O O O O Hf O Hf O O Hf O O Zr Zr O Zr Ca Zr O O O O O O O O O O Zr O Ca Zr O O", "tags": "0100111100100001010001101111000100100000111011001000101111110001101011012121122222111221122212221112111211211122221211112111212221121222222121111111111111111111111111", "positions_angstrom": [[7.958, 3.794, 7.621], [6.306, 8.881, 10.054], [5.118, 6.359, 5.321], [9.864, 5.05, 6.07], [2.893, 9.675, 9.569], [0.862, 2.847, 9.799], [3.279, 4.758, 10.605], [7.791, 9.755, 12.102], [9.252, 0.925, 7.773], [0.346, 1.408, 5.64], [4.814, 5.204, 10.907], [6.62, 9.999, 7.635], [1.799, 3.466, 8.584], [5.679, 4.941, 7.41], [5.818, 0.955, 5.462], [0.545, 5.926, 13.402], [1.825, 1.175, 6.317], [6.832, 10.205, 10.855], [1.164, 7.209, 6.528], [4.845, 2.131, 6.013], [5.746, 4.946, 5.777], [6.432, 3.568, 9.696], [5.614, 0.596, 11.416], [1.703, 10.051, 6.323], [0.949, 1.392, 10.558], [1.778, 4.202, 16.682], [8.323, 6.236, 11.878], [7.349, 4.975, 11.751], [5.318, 7.782, 7.651], [0.31, 5.913, 7.102], [3.46, 8.271, 5.976], [0.847, 1.581, 12.171], [8.858, 8.914, 8.802], [5.643, 9.071, 8.584], [2.795, 8.634, 10.847], [2.117, 8.838, 8.401], [7.311, 4.863, 5.312], [4.976, 3.59, 5.261], [1.847, 2.175, 7.605], [2.095, 8.552, 6.803], [9.531, 7.536, 9.394], [1.271, 1.872, 15.08], [7.74, 0.595, 9.883], [9.296, 1.217, 6.143], [9.736, 5.771, 12.473], [3.227, 3.834, 9.254], [4.357, 10.012, 8.902], [9.771, 6.56, 8.127], [8.456, 6.868, 10.399], [6.4, 3.652, 8.094], [5.002, 7.804, 6.051], [8.697, 2.614, 5.567], [0.373, 7.74, 10.294], [8.28, 0.032, 5.594], [7.734, 7.27, 12.955], [5.612, 8.736, 13.254], [2.466, 6.095, 10.174], [9.044, 0.039, 9.085], [5.283, 1.643, 12.627], [2.676, 3.959, 11.856], [6.719, 10.214, 5.998], [3.318, 1.574, 5.739], [5.481, 2.404, 7.523], [10.26, 0.353, 10.111], [7.223, 8.744, 13.296], [8.514, 4.124, 6.125], [2.295, 0.593, 10.054], [6.064, 8.851, 5.373], [6.086, 4.239, 11.114], [10.4, 9.585, 15.258], [1.253, 4.799, 7.834], [1.802, 7.33, 10.958], [6.311, 2.523, 21.915], [8.509, 8.75, 16.438], [7.776, 2.521, 23.308], [2.47, 9.223, 13.876], [8.276, 4.084, 15.418], [1.058, 6.024, 21.919], [1.058, 9.528, 21.915], [1.061, 2.527, 21.925], [9.034, 9.537, 21.718], [3.822, 7.777, 23.674], [9.722, 7.757, 17.728], [4.421, 9.549, 15.856], [7.893, 9.398, 14.594], [6.628, 4.269, 23.737], [3.785, 9.538, 21.719], [4.301, 9.972, 13.955], [10.403, 3.902, 19.853], [3.82, 4.275, 23.685], [5.198, 7.772, 22.209], [7.78, 6.02, 23.307], [9.312, 1.686, 15.454], [1.383, 7.776, 23.727], [9.036, 2.524, 21.726], [5.192, 0.774, 22.208], [5.51, 2.748, 18.836], [5.188, 7.523, 20.155], [5.489, 4.572, 20.086], [10.442, 0.777, 22.21], [5.078, 1.575, 17.239], [9.391, 9.43, 19.509], [3.653, 0.202, 17.46], [6.633, 7.772, 23.733], [7.649, 5.266, 16.936], [5.233, 7.726, 16.893], [7.781, 9.525, 23.304], [1.64, 3.459, 18.469], [2.183, 1.514, 18.015], [0.475, 6.8, 14.762], [2.53, 6.024, 23.304], [6.308, 9.523, 21.919], [2.529, 2.525, 23.313], [9.068, 4.276, 23.681], [8.366, 5.449, 18.956], [1.376, 0.774, 23.737], [1.897, 9.743, 16.849], [7.468, 2.85, 18.507], [10.481, 7.779, 20.115], [7.382, 7.049, 16.088], [9.067, 0.773, 23.683], [6.066, 6.3, 18.138], [5.251, 1.002, 19.921], [6.95, 6.348, 19.949], [6.625, 0.774, 23.733], [10.335, 2.497, 17.716], [3.818, 0.777, 23.681], [1.38, 4.278, 23.739], [10.445, 7.776, 22.206], [9.124, 2.247, 19.504], [3.812, 5.862, 19.449], [10.444, 4.273, 22.213], [7.718, 8.192, 19.858], [9.035, 6.026, 21.722], [9.072, 7.778, 23.675], [3.788, 6.021, 21.721], [2.529, 9.528, 23.303], [3.785, 2.529, 21.727], [5.192, 4.27, 22.213], [4.523, 6.498, 15.469], [6.309, 6.02, 21.922], [0.445, 0.774, 16.654], [4.468, 9.242, 18.423], [7.838, 0.365, 19.635], [3.944, 4.736, 16.229], [2.24, 2.826, 13.469], [10.355, 0.711, 20.049], [1.489, 8.445, 15.329], [6.966, 2.176, 15.799], [6.208, 9.656, 19.482], [5.904, 1.06, 14.005], [3.568, 6.788, 17.74], [3.64, 3.637, 14.648], [3.696, 1.296, 12.95], [6.838, 9.183, 17.491], [3.736, 3.943, 18.438], [1.815, 5.467, 19.28], [9.846, 5.156, 17.068], [1.61, 6.77, 12.479], [5.7, 3.113, 12.215], [10.231, 3.635, 15.734], [0.78, 4.378, 13.942], [9.721, 0.499, 13.577], [10.318, 6.112, 18.887], [5.866, 4.102, 16.731], [9.439, 10.291, 17.617]]}, "structure_after_r2SCAN": {"cell_angstrom": [10.5, 10.5, 29.0], "elements": "O O O O Si O Si O O O O O Si O O Si Si Si O Si Si O O O Si O Si O O Si O O O Si O O O O O Si Si O O Si O O O O O Si Si O O O O O O Si Si O Si O O O Si Si O O Si O O Si O Hf Hf O O O O O O O O O O O O Hf O O Hf Hf O O O Hf Hf O O Hf O Hf Hf O Hf Hf Hf Hf O O Hf O Hf O O O O O O O O O O Hf O O O O Hf Hf Hf Hf O O O O Hf O Hf O O Hf O O Zr Zr O Zr Ca Zr O O O O O O O O O O Zr O Ca Zr O O", "tags": "0100111100100001010001101111000100100000111011001000101111110001101011012121122222111221122212221112111211211122221211112111212221121222222121111111111111111111111111", "positions_angstrom": [[7.958, 3.794, 7.621], [6.302, 8.892, 10.05], [5.118, 6.359, 5.321], [9.864, 5.05, 6.07], [2.889, 9.686, 9.563], [0.843, 2.853, 9.779], [3.267, 4.802, 10.573], [7.768, 9.807, 12.058], [9.252, 0.925, 7.773], [0.346, 1.408, 5.64], [4.8, 5.254, 10.864], [6.62, 9.999, 7.635], [1.799, 3.466, 8.584], [5.679, 4.941, 7.41], [5.818, 0.955, 5.462], [0.505, 5.961, 13.351], [1.825, 1.175, 6.317], [6.804, 10.245, 10.82], [1.164, 7.209, 6.528], [4.845, 2.131, 6.013], [5.746, 4.946, 5.777], [6.43, 3.59, 9.693], [5.573, 0.633, 11.357], [1.703, 10.051, 6.323], [0.937, 1.401, 10.543], [1.761, 4.272, 16.596], [8.3, 6.253, 11.847], [7.31, 5.002, 11.763], [5.318, 7.782, 7.651], [0.31, 5.913, 7.102], [3.46, 8.271, 5.976], [0.84, 1.61, 12.145], [8.858, 8.914, 8.802], [5.643, 9.071, 8.584], [2.783, 8.656, 10.843], [2.117, 8.838, 8.401], [7.311, 4.863, 5.312], [4.976, 3.59, 5.261], [1.847, 2.175, 7.605], [2.095, 8.552, 6.803], [9.517, 7.535, 9.39], [1.229, 1.941, 15.021], [7.718, 0.619, 9.84], [9.296, 1.217, 6.143], [9.726, 5.768, 12.39], [3.225, 3.844, 9.243], [4.357, 10.012, 8.902], [9.771, 6.56, 8.127], [8.42, 6.86, 10.358], [6.4, 3.652, 8.094], [5.002, 7.804, 6.051], [8.697, 2.614, 5.567], [0.351, 7.76, 10.293], [8.28, 0.032, 5.594], [7.77, 7.326, 12.912], [5.595, 8.744, 13.18], [2.455, 6.134, 10.121], [9.035, 0.039, 9.084], [5.234, 1.673, 12.576], [2.653, 4.016, 11.821], [6.719, 10.214, 5.998], [3.318, 1.574, 5.739], [5.481, 2.404, 7.523], [10.243, 0.36, 10.116], [7.204, 8.782, 13.241], [8.514, 4.124, 6.125], [2.281, 0.606, 10.025], [6.064, 8.851, 5.373], [6.055, 4.277, 11.099], [10.367, 9.667, 15.163], [1.253, 4.799, 7.834], [1.79, 7.35, 10.934], [6.278, 2.618, 21.812], [8.502, 8.805, 16.359], [7.742, 2.615, 23.204], [2.449, 9.234, 13.799], [8.22, 4.13, 15.348], [1.025, 6.118, 21.815], [1.025, 9.622, 21.811], [1.028, 2.621, 21.821], [9.0, 9.631, 21.614], [3.789, 7.872, 23.57], [9.737, 7.806, 17.605], [4.407, 9.61, 15.765], [7.855, 9.46, 14.532], [6.595, 4.364, 23.634], [3.752, 9.632, 21.615], [4.274, 9.983, 13.87], [10.388, 3.996, 19.762], [3.787, 4.37, 23.581], [5.165, 7.866, 22.105], [7.747, 6.115, 23.203], [9.272, 1.748, 15.383], [1.35, 7.871, 23.623], [9.003, 2.619, 21.622], [5.159, 0.868, 22.104], [5.483, 2.847, 18.712], [5.157, 7.602, 20.051], [5.469, 4.658, 19.976], [10.409, 0.871, 22.106], [5.039, 1.638, 17.128], [9.364, 9.527, 19.423], [3.63, 0.264, 17.39], [6.6, 7.866, 23.63], [7.634, 5.326, 16.87], [5.234, 7.784, 16.785], [7.747, 9.62, 23.2], [1.613, 3.534, 18.377], [2.144, 1.579, 17.916], [0.366, 6.874, 14.678], [2.497, 6.118, 23.2], [6.274, 9.617, 21.815], [2.496, 2.619, 23.209], [9.035, 4.37, 23.578], [8.35, 5.524, 18.892], [1.343, 0.868, 23.633], [1.884, 9.806, 16.747], [7.45, 2.935, 18.412], [10.449, 7.869, 20.014], [7.396, 7.103, 15.995], [9.034, 0.868, 23.579], [6.09, 6.398, 18.041], [5.211, 1.088, 19.792], [6.931, 6.443, 19.855], [6.592, 0.868, 23.629], [10.313, 2.573, 17.623], [3.785, 0.871, 23.577], [1.346, 4.372, 23.635], [10.412, 7.871, 22.102], [9.098, 2.335, 19.414], [3.786, 5.942, 19.357], [10.411, 4.368, 22.109], [7.694, 8.282, 19.758], [9.002, 6.121, 21.618], [9.039, 7.872, 23.571], [3.754, 6.116, 21.618], [2.496, 9.623, 23.199], [3.752, 2.623, 21.623], [5.159, 4.364, 22.109], [4.572, 6.517, 15.37], [6.276, 6.114, 21.818], [0.427, 0.834, 16.584], [4.455, 9.292, 18.315], [7.812, 0.457, 19.53], [3.924, 4.799, 16.161], [2.22, 2.874, 13.442], [10.329, 0.806, 19.951], [1.429, 8.502, 15.247], [6.922, 2.226, 15.718], [6.181, 9.737, 19.376], [5.877, 1.079, 13.932], [3.585, 6.816, 17.615], [3.64, 3.653, 14.598], [3.652, 1.329, 12.902], [6.832, 9.251, 17.397], [3.689, 4.005, 18.366], [1.791, 5.566, 19.166], [9.812, 5.206, 16.987], [1.605, 6.777, 12.448], [5.643, 3.146, 12.178], [10.177, 3.686, 15.672], [0.763, 4.431, 13.903], [9.662, 0.571, 13.513], [10.297, 6.193, 18.81], [5.822, 4.155, 16.73], [9.424, 10.351, 17.529]]}, "run_times": ["melt and quench of 2 cells with the learned potential PET-MAD, 64 runs (166 atoms): 1,982 to 6,646 s each on 4 vCPUs (AMD EPYC, Intel Xeon).", "r²SCAN relaxation, 126 runs (166 atoms): 110 to 870 s each on 16 vCPUs (AMD EPYC, Intel Xeon).", "HSE06 single point, 4 runs (166 atoms): 451 to 991 s each on 16 vCPUs (AMD EPYC, Intel Xeon)."]}